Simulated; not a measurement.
{"formula": "Zr2NbRu5B2", "space_group": "P4/mbm", "property": "relaxed structure and formation energy", "method": {"name": "r²SCAN", "program": "dft", "known_error": "On alloys and other crystals with few anions or none in our tests, it missed measured formation enthalpies by 0.05 eV per atom and volumes by 1.5% on average. Its competing phases and elements may have used any of our builds. Put on one zero, their energies agreed within 0.13 meV per atom in nine of ten, but about one magnetic run in fifty ended in another state."}, "notes": ["A learned potential took the relaxation's first steps, and DFT finished it. No distortion of lower symmetry was looked for, except any that an order of spins or orbitals brings, so the crystal may be unstable against one.", "The hull is built from a list of measured and predicted phases of these elements, in the same method. Most of those were relaxed by a learned potential and then loosely by DFT, which in a few left the potential's cell as it was.", "In our tests the cohesive energies of 22 transition metals missed by 0.4 eV per atom on average, and a compound carries its elements' errors in proportion.", "The states at the Fermi level are averaged over about 0.1 eV.", "A label such as Ru1 counts that element's sites, in the structure's order.", "Our list of phases has no other structure of this formula, so none was compared."], "structure": {"cell": {"a": 9.442, "c": 3.097}, "sites": [["Zr", "4g", 0.1753, 0.6753, 0], ["Nb", "2a", 0, 0, 0], ["Ru", "2c", 0, 0.5, 0.5], ["Ru", "8j", 0.0709, 0.2179, 0.5], ["B", "4g", 0.3786, 0.8786, 0]], "relaxed_in": "r²SCAN", "before_relaxation": {"source": "a calculated one from the Alexandria database", "space_group": "P4/mbm", "cell": {"a": 9.519, "c": 3.115}, "sites": [["Zr", "4g", 0.1757, 0.6757, 0], ["Nb", "2a", 0, 0, 0], ["Ru", "2c", 0, 0.5, 0.5], ["Ru", "8j", 0.0705, 0.2184, 0.5], ["B", "4g", 0.3789, 0.8789, 0]]}}, "values": {"formation_energy_eV_per_atom": -0.687, "energy_above_hull_meV_per_atom": 0, "cohesive_energy_eV_per_atom": 6.85, "band_gap_eV": 0.0, "states_at_fermi_level_per_eV_per_atom": 0.27, "unenhanced_sommerfeld_coefficient_mJ_per_K2_per_mol_of_atoms": 0.63, "density_g_per_cm3": 9.65, "volume_Å3_per_atom": 13.81, "magnetic_order": "none", "dimensions_of_bonding": 3, "is_polar": false, "nearest_neighbours_Å": {"Ru–B": 2.22, "Nb–Ru": 2.66, "Zr–B": 2.72}, "neighbours": {"Zr": "3 B (1 at 2.72 and 2 at 2.85 Å), 10 Ru (2 at 2.81, 4 at 2.88 and 4 at 2.97 Å), 2 Zr at 3.10 Å and 2 Nb at 3.48 Å", "Nb": "8 Ru at 2.66 Å, 2 Nb at 3.10 Å and 4 Zr at 3.48 Å", "Ru1": "4 B at 2.24 Å, 6 Ru (4 at 2.75 and 2 at 3.10 Å) and 4 Zr at 2.81 Å", "Ru2": "2 B at 2.22 Å (88° apart), 2 Nb at 2.66 Å, 6 Ru at 2.75 to 3.10 Å and 4 Zr (2 at 2.88 and 2 at 2.97 Å)", "B": "6 Ru (4 at 2.22 and 2 at 2.24 Å) and 3 Zr (1 at 2.72 and 2 at 2.85 Å)"}, "lowest_mixture_of_other_formulas": [{"formula": "Zr3Nb3Ru10B4", "space_group": "Amm2", "share_of_atoms": 0.667, "formation_energy_eV_per_atom": -0.649, "structure_is_by_analogy": true}, {"formula": "Zr3Ru5B2", "space_group": "P4/mbm", "share_of_atoms": 0.333, "formation_energy_eV_per_atom": -0.678, "structure_is_from": "Alexandria"}], "energy_above_that_mixture_meV_per_atom": -28}, "notes_on_the_results": {"notes": ["The formation energy is relative to ω-Zr (lower in r²SCAN than its usual form), bcc Nb, hcp Ru and α-rhombohedral B.", "The relaxed crystal is itself among the listed phases, one from Alexandria.", "No lower state came from starting with parallel spins.", "Its electrons could fill whole bands, but these overlap the next by at least 1.38 eV."]}, "run_times": {"relaxation_and_ground_state": ["The learned potential PET-MAD, first guess at the structure, which DFT may not use (20 atoms): 8 s on 4 vCPUs (AMD EPYC).", "r²SCAN single point, 4 runs (20 atoms): from 16 s (112 k-points, light settings) to 37 s (112 k-points, spin-polarised, light settings) on 4 vCPUs (Intel Xeon), summing to 2.0 min.", "r²SCAN single point (20 atoms, 324 k-points): 7 s on 16 vCPUs (AMD EPYC).", "r²SCAN relaxation (20 atoms, 144 k-points, 5 steps): 12 s on 16 vCPUs (AMD EPYC).", "r²SCAN single point with band energies (20 atoms, 162 k-points, bands at 108 k-points): 11 s on 16 vCPUs (AMD EPYC).", "Together these used 16 vCPU-minutes."]}}